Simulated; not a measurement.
{"formula": "Rb2GeOSeS", "space_group": "C2/m", "property": "Bader charges", "method": {"name": "r²SCAN+rVV10, with Bader's analysis of the density", "program": "our DFT code", "known_error": "In our tests on over 100 crystals, our DFT code's and VASP's mean charges of an element differed by 0.01 e in the median, and by about 0.3 e at most, in perchlorates, where our DFT code's match a calculation with all the electrons."}, "notes": ["A Bader charge is not an oxidation state: in a salt it's usually smaller, and in an alloy it also counts how the atoms share the space.", "Our own script averages the atoms' charges, and gives any maximum of the density on a bond between two like atoms of a non-metal or metalloid to those atoms.", "The remaining notes are on the crystal's structure and ground state.", "The gap in r²SCAN+rVV10 is typically 20 to 30% too narrow, by our tests."], "structure": {"cell": {"a": 14.156, "b": 6.716, "c": 9.652, "beta": 131.14}, "sites": [["Rb", "4i", 0.068, 0, 0.3002], ["Rb", "4i", 0.3201, 0, 0.2101], ["Ge", "4i", 0.3897, 0, 0.8289], ["O", "4g", 0, 0.3097, 0], ["Se", "4i", 0.2021, 0, 0.7636], ["S", "4i", 0.3829, 0, 0.5999]], "relaxed_in": "r²SCAN+rVV10", "starting_structure": "a calculated one from the Open Quantum Materials Database"}, "values": {"mean_charges_e": {"Rb": 0.83, "Ge": 1.73, "O": -1.3, "Se": -0.99, "S": -1.08}, "mean_basin_volumes_Å3": {"Rb": 29.6, "Ge": 12.2, "O": 19.9, "Se": 43.9, "S": 37.0}}, "ground_state": {"method": "r²SCAN+rVV10", "program": "our DFT code", "energy_above_hull_meV_per_atom": 25, "magnetic_order": "none"}, "run_times": {"this_property": ["Our DFT code, r²SCAN+rVV10 single point with Bader charges (12 atoms, 135 k-points): 19 s on 16 vCPUs (Intel Xeon)."]}}